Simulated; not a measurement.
{"conductor": "Mo (bcc)", "boundary": "Σ37 (750)[001] symmetric tilt boundary", "disorientation_deg": 18.9, "series": ["The resistance of grain boundaries in Mo (bcc): symmetric tilt about [001]", "The resistance of the Σ37 (750)[001] symmetric tilt boundary in cubic conductors"], "method": "Landauer transmission at zero bias between two semi-infinite perfect crystals, from plane-wave PAW DFT in our DFT code, in r²SCAN, PBEsol and LAK (the meta-GGA of Lebeda, Aschebrock and Kümmel), all on one structure. The junction's potential comes from a slab of 135 atoms, with about 15 Å or more of each crystal, k-points that span 38 Å or more, a Gaussian smearing of 0.1 eV and no search for lower electronic states. The program then solved that slab again with Fermi–Dirac occupations at 300 K, on k-points that it chose for an error of 1% in the resistance (484 inequivalent ones in r²SCAN, where the table of runs counts the first run's). Each crystal's potential comes from a bulk run of its own. The plane waves fade out smoothly around 450 eV in r²SCAN, 300 eV in PBEsol and 570 eV in LAK. The conductance per area, G, is averaged over the electrons' energies at 300 K, with the atoms at rest, and is summed over 1,043 inequivalent k-points in r²SCAN, which the program refined. With G₁ and G₂ the perfect crystals' ballistic conductances, the specific resistance is 1/G − (1/G₁ + 1/G₂)/2, a formula that takes the arriving electrons' directions to be randomised. 1 fΩ m² is 10⁻¹⁵ Ω m².", "structure_found_by": "The clean boundary is flat, ordered and at 0 K. 920 trials on interatomic potentials, ranked by the learned potential PET-MAD, proposed its forms. r²SCAN relaxed the best in a periodic bicrystal, whose boundaries are about 14 Å apart, and this is the lowest that ended soundly, or the simplest that ties with it. It was then set between two perfect crystals at r²SCAN's lattice, which were held at the offset of that bicrystal's grains, and r²SCAN relaxed the 20 Å between them again, in a slab with about 7 Å or more of each.", "tests": "On 15 ordered grain boundaries in 11 conductors, 25 Å of each crystal in the slab changed the resistance by at most 0.5%. Relaxing a region about 10 Å thicker around each of those boundaries changed its resistance by at most 2%. As a second code, SIESTA with TBtrans repeated 200 of our smaller ordered boundaries in PBEsol, on the same structures and by the same formula. Of those, 95 had a guest, and 183 were drawn at random. It gave no result on 2 more. Our DFT code's whole resistance differed from SIESTA's by a median 1.3%, and by at most 20%.", "lab_check": "This method missed its lab check. As a share of what measured polycrystals show for each boundary crossed, which is itself uncertain by up to twofold, the median resistance of clean coincidence boundaries was about 90% in Al, 20% in Cu and 20% in Ni. Against less certain measurements it was about 50% in Au and 80% in Mo. Aluminium's coherent twin resisted 9 times as much as in its one measurement, in each of two programs. Earlier studies by this method missed too, as real boundaries in bulk metals resisted more than the calculated ones.", "results": {"r²SCAN": {"specific_resistance_fOhm_m2": 0.64, "conductance_per_fOhm_m2": 0.6735, "perfect_crystal's_ballistic_conductance_per_fOhm_m2": 1.18, "percent_of_channels_reflected": 43.1, "program's_estimate_of_the_k_sum's_error_in_the_conductance_percent": 0.9}, "PBEsol": {"specific_resistance_fOhm_m2": 0.605, "conductance_per_fOhm_m2": 0.7029, "perfect_crystal's_ballistic_conductance_per_fOhm_m2": 1.22, "percent_of_channels_reflected": 42.5, "program's_estimate_of_the_k_sum's_error_in_the_conductance_percent": 0.9}, "LAK": {"specific_resistance_fOhm_m2": 0.692, "conductance_per_fOhm_m2": 0.6381, "perfect_crystal's_ballistic_conductance_per_fOhm_m2": 1.14, "percent_of_channels_reflected": 44.1, "program's_estimate_of_the_k_sum's_error_in_the_conductance_percent": 0.9}}, "range_across_methods_as_percent_of_their_mean": 13.5, "resistivity_that_one_such_boundary_across_a_line_every_10_nm_would_add_uOhm_cm": {"r²SCAN": 6.4, "PBEsol": 6.05, "LAK": 6.92}, "copper_calculated_likewise": {"boundary": "Σ5 (210)[001] symmetric tilt boundary", "specific_resistance_fOhm_m2": {"r²SCAN": 0.142, "PBEsol": 0.14, "LAK": 0.146}, "this_boundary's_over_that": {"r²SCAN": 4.5, "PBEsol": 4.3, "LAK": 4.7}}, "the_boundary": {"about": "In r²SCAN, for the clean boundary in the periodic bicrystal. A bond joins atoms within 3.8 Å. An atom is disturbed if its neighbours lie, as a root mean square, over a tenth of the shortest bond from their places in either grain.", "lattice_constants_A": [3.151, 3.151, 3.151], "energy_J_m2": 1.729, "excess_volume_A3_per_A2": 0.17, "repeat's_area_A2": 42.7, "the_boundary's_plane_is": "no mirror or glide plane", "disturbed_atoms_per_nm2": 28.1, "net_bonds_missing_per_nm2": 2.3, "shortest_distances_A": {"bicrystal": {"Mo–Mo": 2.44}, "bulk": {"Mo–Mo": 2.73}}}, "its_electrons": {"method": "r²SCAN", "percent_reflected_at_0.15_eV_below_the_Fermi_level_at_it_and_0.15_eV_above": [42, 43, 44], "least_and_most_Bader_charge_e": {"between_the_crystals": {"Mo": [-0.06, 0.09]}, "in_the_lower_crystal": {"Mo": 0.01}}}, "structure": {"repeat_in_the_plane_A": [[3.1508, 0.0, 0.0], [1.5754, 13.552, 0.0]], "lower_crystal": {"fills_the_heights_below_A": 3.859, "vectors_A": [[3.1508, 0.0, 0.0], [1.5754, 13.552, 0.0], [1.5754, 2.1976, 0.3663]], "atoms_A": [["Mo", 1.178, 1.11, 6.972]]}, "atoms_between_A": [["Mo", 4.328, 10.633, 4.038], ["Mo", 2.746, 12.829, 4.411], ["Mo", 2.743, 1.476, 4.775], ["Mo", 1.174, 3.671, 5.142], ["Mo", 2.76, 5.871, 5.508], ["Mo", 1.189, 8.068, 5.877], ["Mo", 2.759, 10.266, 6.237], ["Mo", 4.316, 12.46, 6.607], ["Mo", 1.155, 1.102, 6.975], ["Mo", 2.739, 3.312, 7.335], ["Mo", 1.193, 5.498, 7.712], ["Mo", 2.786, 7.687, 8.069], ["Mo", 1.196, 9.905, 8.426], ["Mo", 2.725, 12.095, 8.823], ["Mo", 2.69, 0.717, 9.158], ["Mo", 1.132, 2.949, 9.504], ["Mo", 2.803, 5.144, 9.947], ["Mo", 1.28, 7.296, 10.259], ["Mo", 2.837, 9.545, 10.556], ["Mo", 4.237, 11.759, 11.1], ["Mo", 1.007, 0.33, 11.383], ["Mo", 2.601, 2.573, 11.582], ["Mo", 1.345, 4.84, 12.295], ["Mo", 3.021, 6.98, 12.509], ["Mo", 1.413, 9.213, 12.611], ["Mo", 2.374, 11.536, 13.639], ["Mo", 2.368, 0.17, 13.65], ["Mo", 0.797, 2.399, 13.654], ["Mo", 3.304, 9.205, 14.697], ["Mo", 1.695, 6.973, 14.791], ["Mo", 3.367, 4.828, 14.993], ["Mo", 2.132, 2.556, 15.729], ["Mo", 0.575, 0.313, 15.919], ["Mo", 3.643, 11.744, 16.197], ["Mo", 1.885, 9.525, 16.753], ["Mo", 3.441, 7.277, 17.042], ["Mo", 1.92, 5.127, 17.352], ["Mo", 0.446, 2.932, 17.802], ["Mo", 2.039, 0.697, 18.146], ["Mo", 2.002, 12.076, 18.479], ["Mo", 3.529, 9.886, 18.878], ["Mo", 1.939, 7.667, 19.235], ["Mo", 3.533, 5.479, 19.59], ["Mo", 1.987, 3.293, 19.969], ["Mo", 0.421, 1.081, 20.328], ["Mo", 3.561, 12.439, 20.696], ["Mo", 1.967, 10.246, 21.066], ["Mo", 3.536, 8.047, 21.426], ["Mo", 1.966, 5.85, 21.796], ["Mo", 3.552, 3.651, 22.161], ["Mo", 1.984, 1.455, 22.528], ["Mo", 1.981, 12.808, 22.892], ["Mo", 3.549, 10.612, 23.265]], "upper_crystal": {"fills_the_heights_above_A": 23.444, "vectors_A": [[-3.1508, 0.0, 0.0], [-1.5754, -13.552, 0.0], [-1.5754, -2.1976, 0.3663]], "atoms_A": [["Mo", 3.548, 12.442, 20.697]]}}, "run_times": ["r²SCAN relaxation between two leads, in our DFT code (91 atoms): 17 s on one H200.", "r²SCAN transmission in our DFT code (135 atoms): 3,327 s on one H200.", "PBEsol transmission in our DFT code (135 atoms): 1,855 s on one H200.", "LAK transmission in our DFT code (135 atoms): 6,008 s on one H200."]}